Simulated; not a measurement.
{"formula": "PdPt8Cu2", "space_group": "C2/m", "property": "Bader charges", "method": {"name": "r²SCAN, with Bader's analysis of the density", "program": "our DFT code", "known_error": "In our tests on over 100 crystals, our DFT code's and VASP's mean charges of an element differed by 0.01 e in the median, and by about 0.3 e at most, in perchlorates, where our DFT code's match a calculation with all the electrons."}, "notes": ["Sites are numbered by element in the order of the structure's list, and are given only where an element's atoms differ by 0.05 e or more.", "A Bader charge is not an oxidation state: in a salt it's usually smaller, and in an alloy it also counts how the atoms share the space.", "Our own script averages the atoms' charges, and gives any maximum of the density on a bond between two like atoms of a non-metal or metalloid to those atoms.", "Electrons between the atoms, as in an electride, count as an atom's unless the density has a maximum there.", "The values leave out spin–orbit coupling."], "structure": {"cell": {"a": 13.985, "b": 3.88, "c": 6.139, "beta": 105.04}, "sites": [["Pd", "2a", 0, 0, 0], ["Pt", "4i", 0.0962, 0, 0.4539], ["Pt", "4i", 0.1833, 0, 0.9109], ["Pt", "4i", 0.3594, 0, 0.8061], ["Pt", "4i", 0.4513, 0, 0.2753], ["Cu", "4i", 0.2721, 0, 0.3658]], "relaxed_in": "r²SCAN", "starting_structure": "a calculated one from the Alexandria database"}, "values": {"mean_charges_e": {"Pd": 0.16, "Pt": -0.13, "Cu": 0.44}, "charges_of_unlike_sites_e": {"Pt1": -0.15, "Pt2": -0.13, "Pt3": -0.15, "Pt4": -0.09}, "mean_basin_volumes_Å3": {"Pd": 13.5, "Pt": 15.9, "Cu": 10.1}}, "ground_state": {"method": "r²SCAN", "program": "our DFT code", "energy_above_hull_meV_per_atom": 28, "magnetic_order": "none"}, "run_times": {"this_property": ["Our DFT code, r²SCAN single point with Bader charges (11 atoms, 600 k-points): 19 s on 16 vCPUs (AMD EPYC)."]}}